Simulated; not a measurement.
{"formula": "Mg2Ag3Au2", "space_group": "C2/m", "property": "relaxed structure and formation energy", "method": {"name": "r²SCAN", "program": "dft", "known_error": "On alloys and other crystals with few anions or none in our tests, it missed measured formation enthalpies by 0.05 eV per atom and volumes by 1.5% on average. Its competing phases and elements may have used any of our builds. Put on one zero, their energies agreed within 0.13 meV per atom in nine of ten, but about one magnetic run in fifty ended in another state."}, "notes": ["A learned potential took the relaxation's first steps, and DFT finished it. No distortion of lower symmetry was looked for, except any that an order of spins or orbitals brings, so the crystal may be unstable against one.", "The values with spin–orbit coupling rest on a further run, with no atom moved. All the others leave it out.", "The hull is built from a list of measured and predicted phases of these elements, in the same method. Most of those were relaxed by a learned potential and then loosely by DFT, which in a few left the potential's cell as it was.", "In our tests the cohesive energies of 22 transition metals missed by 0.4 eV per atom on average, and a compound carries its elements' errors in proportion.", "The states at the Fermi level are averaged over about 0.1 eV.", "A label such as Ag1 counts that element's sites, in the structure's order.", "The formation energy is relative to hcp Mg, fcc Ag and fcc Au.", "Our list of phases has no other structure of this formula, so none was compared."], "values": {"formation_energy_eV_per_atom": -0.291, "energy_above_hull_meV_per_atom": 58, "cohesive_energy_eV_per_atom": 2.99, "band_gap_eV": 0.0, "states_at_fermi_level_per_eV_per_atom": 0.25, "unenhanced_sommerfeld_coefficient_mJ_per_K2_per_mol_of_atoms": 0.58, "density_g_per_cm3": 10.43, "volume_Å3_per_atom": 17.43, "magnetic_order": "none", "formation_energy_with_spin_orbit_eV_per_atom": -0.294, "band_gap_with_spin_orbit_eV": 0.0, "states_at_fermi_level_with_spin_orbit_per_eV_per_atom": 0.25, "dimensions_of_bonding": 3, "is_polar": false, "nearest_neighbours_Å": {"Mg–Au": 2.79, "Ag–Ag": 2.8, "Mg–Ag": 2.83}, "neighbours": {"Mg": "4 Au (2 at 2.79, 1 at 2.82 and 1 at 2.86 Å), 6 Ag at 2.83 to 3.00 Å and 2 Mg at 3.16 Å [cuboctahedron]", "Ag1": "6 Mg (4 at 2.85 and 2 at 3.00 Å), 2 Ag at 2.89 Å and 4 Au at 2.94 Å [cuboctahedron]", "Ag2": "4 Ag (1 at 2.80, 1 at 2.89 and 2 at 2.92 Å), 3 Mg (1 at 2.83 and 2 at 2.92 Å) and 5 Au (1 at 2.88, 2 at 2.95 and 2 at 3.01 Å) [cuboctahedron]", "Au": "4 Mg (2 at 2.79, 1 at 2.82 and 1 at 2.86 Å), 7 Ag at 2.88 to 3.01 Å and 1 Au at 3.19 Å [cuboctahedron]"}, "lowest_mixture_of_other_formulas": [{"formula": "MgAu", "space_group": "Pm-3m", "share_of_atoms": 0.571, "formation_energy_eV_per_atom": -0.61, "structure_is_from": "the Materials Project"}, {"formula": "Ag", "share_of_atoms": 0.429}], "energy_above_that_mixture_meV_per_atom": 58}, "structure": {"cell": {"a": 8.925, "b": 4.181, "c": 6.669, "beta": 101.39}, "sites": [["Mg", "4i", 0.2925, 0, 0.843], ["Ag", "2a", 0, 0, 0], ["Ag", "4i", 0.1377, 0, 0.4295], ["Au", "4i", 0.414, 0, 0.2667]], "relaxed_in": "r²SCAN", "before_relaxation": {"source": "a calculated one from the Alexandria database", "space_group": "C2/m", "cell": {"a": 9.047, "b": 4.222, "c": 6.708, "beta": 100.95}, "sites": [["Mg", "4i", 0.293, 0, 0.8419], ["Ag", "2a", 0, 0, 0], ["Ag", "4i", 0.138, 0, 0.4299], ["Au", "4i", 0.4136, 0, 0.2662]]}}, "notes_on_the_results": {"notes": ["No lower state came from starting with parallel spins."]}, "run_times": {"relaxation_and_ground_state": ["The learned potential PET-MAD, first guess at the structure, which DFT may not use (7 atoms): 23 s on 4 vCPUs (AMD EPYC).", "r²SCAN single point, 4 runs (7 atoms): from 9 s (288 k-points, light settings) to 16 s (288 k-points, spin-polarised, light settings) on 4 vCPUs (AMD EPYC), summing to 50 s.", "r²SCAN single point (7 atoms, 784 k-points): 9 s on 16 vCPUs (AMD EPYC).", "r²SCAN relaxation, 2 runs (7 atoms): 6 s (300 k-points, 8 steps) and 22 s (784 k-points, 6 steps) on 16 vCPUs (AMD EPYC).", "r²SCAN single point with band energies (7 atoms, 400 k-points, bands at 482 k-points): 11 s on 16 vCPUs (AMD EPYC).", "r²SCAN single point with density of states (7 atoms, 192 k-points, 1,536-point k-mesh for the density of states): 9 s on 16 vCPUs (AMD EPYC).", "r²SCAN+SOC single point with density of states (7 atoms, 192 k-points, 1,536-point k-mesh for the density of states): 36 s on 16 vCPUs (AMD EPYC).", "Together these used 30 vCPU-minutes."]}}